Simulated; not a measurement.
{"formula": "TbMnO3", "space_group": "Pnma", "property": "the phonon spectrum, its stability, and the vibrational entropy and zero-point energy", "method": {"name": "harmonic phonons, starting from the crystal as relaxed in r²SCAN+U (U = 1.7 eV on Mn)", "program": "dft", "settings": {"functional": "PBEsol"}, "run_in": "PBEsol", "as_run": ["The crystal was first relaxed again in that method, from 11.44 to 11.04 Å³ per atom. There it has lost its gap, so these are the phonons of another electronic state. Its largest moment there is 3.20 μB, where r²SCAN+U gave 3.34."], "by_quantity": ["standard entropy: PBEsol, harmonic, at 298 K, on the crystal relaxed again in that", "heat capacity: PBEsol, harmonic, at constant volume, at 298 K, on the crystal relaxed again in that", "highest phonon at Γ without LO–TO splitting: PBEsol, harmonic, on the crystal relaxed again in that"], "in_general": "Force constants come from frozen waves, after relaxing the crystal again if the functional is another, and the LO–TO splitting from Born charges. Anharmonicity is left out, so a structure that heat keeps stable can have imaginary modes. Soft modes depend strongly on the cell, and therefore on the functional. Nine in ten simple crystals' entropies lie within 6% of measured ones (76 tests; CRC Handbook; Robie and Hemingway, 1995). The DFT code gives the forces and Born charges. Our own scripts find the force constants and frequencies at the calculated wavevectors. phonopy interpolates between them, and the scripts sum over its modes.", "caveats": ["Our PAW files hold the 4f electrons of Tb in the core, as those of a trivalent ion, so its 4f moments and levels are left out unless a method treats that shell by name."]}, "notes": ["Dispersion: every mode's frequency in cm⁻¹ along three lines from Γ, in the reciprocal axes of the conventional cell, up to the wave that doubles the primitive cell. A point with * is interpolated."], "values": {"has_no_imaginary_phonon_by_PBEsol": true, "lowest_optical_phonon_at_Γ_(negative_if_imaginary)_by_PBEsol_in_cm⁻¹": 84, "highest_phonon_at_Γ_without_the_LO_shift_by_PBEsol_in_cm⁻¹": 539, "lowest_phonon_among_the_waves_that_double_the_cell_(negative_if_imaginary)_by_PBEsol_in_cm⁻¹": 65, "most_imaginary_phonon_(negative_or_0_if_there_is_none)_by_PBEsol_in_cm⁻¹": 0, "top_of_the_phonon_spectrum_by_PBEsol_in_cm⁻¹": 547, "mean_phonon_frequency_by_PBEsol_in_cm⁻¹": 308, "ratio_of_the_lowest_phonon_gap's_upper_edge_to_its_lower_(1_if_there_is_no_gap)_by_PBEsol": 1, "zero-point_energy_by_PBEsol_in_meV_per_atom": 57.2, "vibrational_entropy_at_298_K_by_PBEsol_in_J/(K·mol_of_atoms)": 21.1, "harmonic_heat_capacity_at_298_K_by_PBEsol_in_J/(K·mol_of_atoms)": 20.4}, "structure": {"cell": {"a": 5.845, "b": 7.403, "c": 5.287}, "sites": [["Tb", "4c", 0.0832, 0.25, 0.4818], ["Mn", "4a", 0, 0, 0], ["O", "4c", 0.4632, 0.25, 0.6119], ["O", "8d", 0.1741, 0.5534, 0.7029]], "relaxed_in": "r²SCAN+U (U = 1.7 eV on Mn)", "starting_structure": "a measured one from the Crystallography Open Database"}, "notes_on_the_results": {"notes": ["Harmonic phonons with PBEsol, by frozen waves at 8 distinct wavevectors, interpolated by phonopy from a superlattice that is at least 10 Å across. The crystal was first relaxed again in that method, from 11.44 to 11.04 Å³ per atom. There it has lost its gap, so these are the phonons of another electronic state. Its largest moment there is 3.20 μB, where r²SCAN+U gave 3.34. The electrons are smeared by 0.15 eV, which weakens any anomaly that comes from the Fermi surface.", "Structure in PBEsol: {\"group\": \"Pnma\", \"cell\": {\"a\": 5.621, \"b\": 7.499, \"c\": 5.236}, \"sites\": [[\"Tb\", \"4c\", 0.0741, 0.25, 0.4807], [\"Mn\", \"4a\", 0, 0, 0], [\"O\", \"4c\", 0.4684, 0.25, 0.6044], [\"O\", \"8d\", 0.1917, 0.5529, 0.6987]]} Neighbours: Tb has 8 O at 2.25 to 2.63 Å [1 more O at 3.12 Å]. Mn has 6 O (2 at 1.95, 2 at 1.96 and 2 at 2.06 Å) [MnO₆ octahedron]. O1 has 2 Mn at 1.96 Å (146° apart) and 2 Tb at 2.25 and 2.31 Å. O2 has 2 Mn at 1.95 and 2.06 Å (146° apart) and 3 Tb (1 at 2.30, 1 at 2.47 and 1 at 2.63 Å). The shortest Tb–Mn distance is 3.04 Å, Tb–Tb 3.71 Å and Mn–Mn 3.75 Å.", "Stability: no mode is imaginary at the wavevectors that were calculated, and the interpolation finds none between them, though it can miss a weak instability to a uniform strain.", "At Γ the optical modes are at 84, 105, 107, 109, 125, 128, 135, 140, 158, 167, 171, 176, 177, 198, 209, 241, 264, 264, 265, 280, 284, 286, 291, 295, 298, 303, 304, 305, 305, 310, 319, 320, 324, 328, 333, 342, 348, 364, 365, 370, 371, 395, 420, 438, 443, 461, 467, 474, 492, 492, 497, 498, 518, 525, 526, 528 and 539 cm⁻¹. The whole spectrum's top is 547 cm⁻¹.", "On the zone's boundary, where a wave doubles the cell, the lowest mode at each point is 65 cm⁻¹ at q = (0, 1/2, 0), 70 cm⁻¹ at q = (1/2, 0, 1/2), 76 cm⁻¹ at q = (1/2, 0, 0), 77 cm⁻¹ at q = (1/2, 1/2, 0), 78 cm⁻¹ at q = (0, 1/2, 1/2), 80 cm⁻¹ at q = (0, 0, 1/2) and 82 cm⁻¹ at q = (1/2, 1/2, 1/2). The softest has 70% of its kinetic energy on Tb, 16% on Mn and 14% on O, and moves the atoms mostly along c. Tb moves furthest. Here q is in the reciprocal axes of the conventional cell.", "The spectrum has no gap wider than 6 cm⁻¹.", "The mean frequency is 308 cm⁻¹. By element it is 128 for Tb, 280 for Mn and 377 for O. At 298 K the root-mean-square displacement along one axis, averaged over all directions, is 0.069 Å for Tb, 0.062 Å for Mn and 0.080 Å for O.", "The zero-point energy is 57.2 meV per atom, and the vibrational free energy, with it, is 28 meV per atom at 298 K, −65 at 600 K and −244 at 1000 K. At 298 K the entropy is 21.1 and the heat capacity at constant volume 20.4 J/(K·mol of atoms), which is 82% of 3R. These leave out anharmonicity, thermal expansion, the electrons' part and the spins' part.", "Along (ζ, 0, 0), ζ = 0: 0 (×3), 84, 105, 107, 109, 125, 128, 135, 140, 158, 167, 171, 176, 177, 198, 209, 241, 264, 264, 265, 280, 284, 286, 291, 295, 298, 303, 304, 305, 305, 310, 319, 320, 324, 328, 333, 342, 348, 364, 365, 370, 371, 395, 420, 438, 443, 462, 466, 474, 492, 492, 497, 498, 518, 525, 526, 528, 539; ζ = 1/4*: 42, 52, 70, 88, 98, 109, 116, 120, 121, 124, 132, 146, 166, 169, 192, 196, 200, 213, 251, 253, 254, 267, 271, 277, 279, 289, 291, 302, 312, 314, 319, 328, 329, 329, 331, 332, 359, 361, 363, 369, 370, 374, 387, 388, 409, 426, 434, 438, 452, 458, 468, 487, 491, 503, 504, 508, 525, 529, 529, 538; ζ = 1/2: 76 (×2), 85 (×2), 109 (×2), 110 (×2), 124 (×2), 128 (×2), 163 (×2), 216 (×2), 226 (×2), 229 (×2), 245 (×2), 274 (×2), 288 (×2), 293 (×2), 307 (×2), 333 (×2), 335 (×2), 342 (×2), 382 (×2), 394 (×2), 399 (×2), 418 (×2), 433 (×2), 434 (×2), 458 (×2), 465 (×2), 471 (×2), 515 (×2), 523 (×2), 534 (×2).", "Along (0, ζ, 0), ζ = 0: as above; ζ = 1/4*: 35, 38, 62, 83, 98, 104, 107, 122, 128, 132, 137, 151, 174, 174, 176, 189, 195, 223, 241, 254, 259, 262, 276, 279, 280, 288, 292, 293, 300, 304, 306, 317, 318, 324, 324, 332, 332, 336, 352, 357, 363, 366, 376, 408, 412, 413, 445, 451, 464, 466, 471, 493, 495, 495, 500, 512, 519, 521, 525, 525; ζ = 1/2: 65 (×2), 72 (×2), 100 (×2), 113 (×2), 127 (×2), 140 (×2), 175 (×2), 185 (×2), 216 (×2), 246 (×2), 259 (×2), 269 (×2), 278 (×2), 301 (×2), 301 (×2), 318 (×2), 321 (×2), 334 (×2), 338 (×2), 350 (×2), 372 (×2), 394 (×2), 456 (×2), 456 (×2), 462 (×2), 478 (×2), 495 (×2), 505 (×2), 506 (×2), 518 (×2).", "Along (0, 0, ζ), ζ = 0: as above; ζ = 1/4*: 43, 48, 90, 91, 93, 106, 108, 115, 120, 123, 124, 153, 168, 185, 187, 190, 208, 218, 235, 240, 261, 263, 271, 280, 290, 292, 295, 302, 303, 305, 317, 318, 326, 327, 332, 341, 341, 353, 358, 359, 374, 394, 399, 400, 403, 421, 432, 432, 445, 453, 467, 484, 500, 501, 512, 521, 525, 527, 538, 541; ζ = 1/2: 80 (×2), 83 (×2), 85 (×2), 111 (×2), 116 (×2), 140 (×2), 176 (×2), 218 (×2), 221 (×2), 229 (×2), 251 (×2), 258 (×2), 288 (×2), 299 (×2), 315 (×2), 318 (×2), 341 (×2), 355 (×2), 364 (×2), 380 (×2), 388 (×2), 399 (×2), 428 (×2), 451 (×2), 462 (×2), 471 (×2), 482 (×2), 519 (×2), 534 (×2), 539 (×2)."]}, "run_times": {"this_calculation": ["PBEsol single point (20 atoms, 54 k-points, spin-polarised): 18 s on 4 vCPUs (AMD EPYC).", "PBEsol single point, 82 runs (spin-polarised): from 35 s (20 atoms, 420 k-points) to 43 min (40 atoms, 256 k-points) on 16 vCPUs, summing to 16 h.", "PBEsol relaxation (20 atoms, 160 k-points, spin-polarised, 12 steps): 84 s on 16 vCPUs (AMD EPYC).", "phonopy, phonon spectrum and thermal properties from given force constants (20 atoms): 2 s on 4 vCPUs (AMD EPYC).", "phonopy, phonon dispersion from given force constants (20 atoms): 1 s on 4 vCPUs (AMD EPYC).", "Together these used 258 vCPU-hours."]}}